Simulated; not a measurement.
{"formula": "Na2RuH6", "space_group": "Cmcm", "property": "relaxed structure and formation energy", "method": {"name": "r²SCAN", "program": "dft", "known_error": "On compounds other than oxides and halides in our tests, it missed measured formation enthalpies by 0.06 eV per atom and volumes by 1.6% on average. Its competing phases and elements may have used any of our builds. Put on one zero, their energies agreed within 0.13 meV per atom in nine of ten, but about one magnetic run in fifty ended in another state."}, "notes": ["A learned potential took the relaxation's first steps, and DFT finished it. No distortion of lower symmetry was looked for, except any that an order of spins or orbitals brings, so the crystal may be unstable against one.", "The hull is built from a list of measured and predicted phases of these elements, in the same method. Most of those were relaxed by a learned potential and then loosely by DFT, which in a few left the potential's cell as it was.", "In our tests the cohesive energies of 22 transition metals missed by 0.4 eV per atom on average, and a compound carries its elements' errors in proportion.", "The formation energy leaves out zero-point energy, which matters with so much hydrogen.", "A label such as H1 counts that element's sites, in the structure's order.", "The formation energy is relative to bcc Na, hcp Ru and H₂ molecules.", "Our list of phases has no other structure of this formula, so none was compared."], "values": {"formation_energy_eV_per_atom": -0.207, "energy_above_hull_meV_per_atom": 67, "cohesive_energy_eV_per_atom": 2.7, "band_gap_eV": 0.85, "gap_is_direct": false, "least_direct_gap_eV": 0.93, "density_g_per_cm3": 3.26, "volume_Å3_per_atom": 8.67, "magnetic_order": "none", "dimensions_of_bonding": 3, "is_polar": false, "nearest_neighbours_Å": {"Ru–H": 1.65, "Na–H": 2.26}, "neighbours": {"Na": "11 H at 2.26 to 2.74 Å", "Ru": "8 H at 1.65 to 1.85 Å [RuH₈ triangular dodecahedron]", "H1": "2 Ru at 1.81 and 1.85 Å (120° apart) and 3 Na (1 at 2.52 and 2 at 2.74 Å)", "H2": "1 Ru at 1.68 Å and 4 Na (2 at 2.26 and 2 at 2.36 Å)", "H3": "1 Ru at 1.65 Å and 4 Na (2 at 2.35 and 2 at 2.47 Å)"}, "shortest_distances_of_other_pairs_Å": {"Na–Na": 2.98, "Ru–Ru": 3.17, "Na–Ru": 3.23}, "lowest_mixture_of_other_formulas": [{"formula": "Na3RuH7", "space_group": "P4_2/mnm", "share_of_atoms": 0.815, "formation_energy_eV_per_atom": -0.336, "structure_is_from": "the Materials Project"}, {"formula": "H2", "share_of_atoms": 0.148}, {"formula": "Ru", "share_of_atoms": 0.037}], "energy_above_that_mixture_meV_per_atom": 67}, "structure": {"cell": {"a": 5.296, "b": 9.761, "c": 6.037}, "sites": [["Na", "8f", 0, 0.1555, 0.0029], ["Ru", "4c", 0, 0.4498, 0.25], ["H", "8f", 0, 0.4116, 0.5502], ["H", "8g", 0.1898, 0.3123, 0.25], ["H", "8g", 0.2081, 0.0083, 0.25]], "relaxed_in": "r²SCAN", "before_relaxation": {"source": "a calculated one from the Alexandria database", "space_group": "Cmcm", "cell": {"a": 5.28, "b": 9.762, "c": 6.061}, "sites": [["Na", "8f", 0, 0.1557, 0.0027], ["Ru", "4c", 0, 0.4492, 0.25], ["H", "8f", 0, 0.411, 0.5514], ["H", "8g", 0.1907, 0.3105, 0.25], ["H", "8g", 0.2045, 0.0072, 0.25]]}}, "notes_on_the_results": {"notes": ["Through its 11 H, Na shares faces with 5 Na and 3 Ru, edges with 2 Na and 2 Ru, and corners with 6 Na and 1 Ru. Through its 8 H, Ru shares faces with 6 Na, edges with 4 Na and 2 Ru, and corners with 2 Na.", "No moments survive from a start with parallel spins.", "The band gap is indirect, from a point near k = (0.21, 0, 0) to the zone-boundary point k = (0, 1, 0). The least direct gap lies at Γ. Here k is in the reciprocal axes of the conventional cell.", "At its size, the gap in r²SCAN is typically 20 to 40% too narrow, by our tests, and can be under half the real one."]}, "run_times": {"relaxation_and_ground_state": ["The learned potential PET-MAD, first guess at the structure, which DFT may not use (18 atoms): 12 s on 4 vCPUs (AMD EPYC).", "r²SCAN single point, 3 runs (18 atoms): from 9 s (240 k-points) to 17 s (72 k-points, spin-polarised) on 4 vCPUs (Intel Xeon), summing to 41 s.", "r²SCAN relaxation (18 atoms, 135 k-points, 7 steps): 5 s on 16 vCPUs (Intel Xeon).", "r²SCAN single point with band energies (18 atoms, 144 k-points, bands at 137 k-points): 5 s on 16 vCPUs (AMD EPYC).", "r²SCAN single point with band energies (18 atoms, 144 k-points, bands at 29 k-points): 8 s on 4 vCPUs (Intel Xeon).", "Together these used 6.7 vCPU-minutes."]}}